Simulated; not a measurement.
{"formula": "K2NaAgF6", "space_group": "Fm-3m", "property": "orbital make-up of the electronic states", "method": {"name": "r²SCAN, with Löwdin's projections of the states", "program": "our DFT code", "known_error": "In our tests on 61 crystals, our DFT code and VASP agreed within 0.05 eV on a centre and 1 point on a share nine times in ten, but another choice of orbitals often changes a share by 10 to 60% of itself, and typically moves a centre by 0.1 eV, or by 0.3 for an early metal's d and 0.7 for a metal's p."}, "notes": ["Our DFT code projects the states on free atoms' orbitals, made orthogonal by Löwdin's method, and our own script averages over energy, so counts and shares are approximate.", "A shell's centre is the mean energy of the middle 80% of its filled states, over all its element's atoms, and its marks are the means around their 10% and 90% points. Its count includes its share of the bonds, so a formally empty shell has one too.", "What a shell has below the lowest energy that is counted, as in the 2s bands of N, O and F, is left out, so its count can be short.", "Energies are from the valence-band top, and states are counted down to −12 eV, or −17 for K 3p. A shell may have gaps between its marks, so its centre is a mean and needn't be a level. Weight in a distant band can pull a mark far out, and the centre too.", "The shares of the highest filled and the lowest empty state are means over any states that are degenerate with them. Those within 0.3 eV can differ, since a flatter band nearby can outweigh that state.", "The rest of the states lies in shells that aren't named, such as most elements' outer s, or in no orbital, as between the atoms. Most metals' empty p shells aren't projected on, so their neighbours' counts and shares take in part of that weight.", "The remaining notes are on the crystal's structure and ground state.", "r²SCAN can choose the wrong magnetic order, or give one to a crystal that really has none."], "caution": "The crystal's structure or ground state is in some doubt; see the notes after the results.", "values": {"filled_shells": {"K 3p": {"electrons_per_atom": 6.0, "centre_eV": -10.95, "lower_mark_eV": -11.0, "upper_mark_eV": -10.9}, "Ag 4d": {"electrons_per_atom": 8.9, "centre_eV": -3.69, "lower_mark_eV": -5.5, "upper_mark_eV": -0.8}, "F 2p": {"electrons_per_atom": 5.7, "centre_eV": -2.33, "lower_mark_eV": -4.3, "upper_mark_eV": -1.3}}, "shares_within_0.3_eV_of_the_valence_band_top_percent": {"F 2p": 60, "Ag 4d": 37, "the rest": 2}, "shares_within_0.3_eV_of_the_conduction_band_bottom_percent": {"F 2p": 49, "Ag 4d": 48, "the rest": 3}, "shares_of_the_highest_filled_state_percent": {"F 2p": 62, "Ag 4d": 37, "the rest": 1}, "shares_of_the_lowest_empty_state_percent": {"Ag 4d": 50, "F 2p": 45, "the rest": 5}}, "structure": {"cell": {"a": 8.495}, "sites": [["K", "8c", 0.25, 0.25, 0.25], ["Na", "4a", 0, 0, 0], ["Ag", "4b", 0.5, 0.5, 0.5], ["F", "24e", 0.2575, 0, 0]], "relaxed_in": "r²SCAN", "starting_structure": "a calculated one from the Open Quantum Materials Database"}, "ground_state": {"method": "r²SCAN", "program": "our DFT code", "energy_above_hull_meV_per_atom": 0, "magnetic_order": "antiferromagnetic"}, "notes_on_the_results": {"notes": ["The highest energy at which K 3p holds most of the states is −10.87 eV, and the next band begins 4.85 eV above that.", "The remaining notes are on the crystal's structure and ground state.", "Without a U, the gap in r²SCAN of a compound with moments on an open d shell can be several times too narrow."]}, "run_times": {"this_property": ["Our DFT code, r²SCAN single point with density of states (20 atoms, 48 k-points, 567-point k-mesh for the density of states, spin-polarised): 23 s on 16 vCPUs (AMD EPYC)."]}}